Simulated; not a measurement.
{"formula": "Li3Fe2(PO4)2F2", "space_group": "P-1", "property": "band gap", "method": {"name": "HSE06, without phonons or spin–orbit coupling", "program": "dft", "known_error": "In our tests on 44 magnetic insulators of 3d metals, HSE06 missed the measured gap, mostly an edge of absorption, by 0.7 eV on average, and was usually too wide."}, "notes": ["Whether the gap is direct is judged in the zone of the magnetic cell, which is twice as large as the crystal's primitive cell and folds its bands.", "The remaining notes are on the crystal's structure and ground state.", "r²SCAN+U can choose the wrong magnetic order, or give one to a crystal that really has none."], "caution": "The crystal's structure or ground state is in some doubt; see the notes after the results.", "structure": {"cell": {"a": 5.15, "b": 5.325, "c": 7.284, "alpha": 106.83, "beta": 107.73, "gamma": 97.35}, "sites": [["Li", "1a", 0, 0, 0], ["Li", "2i", 0.2515, 0.4123, 0.3476], ["Fe", "1d", 0.5, 0, 0], ["Fe", "1f", 0.5, 0, 0.5], ["P", "2i", 0.1638, 0.364, 0.7408], ["O", "2i", 0.136, 0.759, 0.4251], ["O", "2i", 0.1653, 0.6623, 0.8381], ["O", "2i", 0.2237, 0.2215, 0.8964], ["O", "2i", 0.3772, 0.3401, 0.6263], ["F", "2i", 0.3477, 0.0827, 0.2443]], "relaxed_in": "r²SCAN+U (U = 2.5 eV on Fe)", "starting_structure": "a calculated one from the Materials Project"}, "values": {"band_gap_eV": 1.26, "gap_type": "indirect, but nearly direct", "least_direct_gap_eV": 1.27, "sizes_of_the_largest_moments_within_atomic_spheres_μB": {"Fe": 4.08}}, "ground_state": {"method": "r²SCAN+U", "program": "dft", "energy_above_hull_meV_per_atom": 29, "band_gap_eV": 0.72, "magnetic_order": "antiferromagnetic", "kind_of_order_is_decided_in_this_method": false}, "notes_on_the_results": {"notes": ["The remaining notes are on the crystal's structure and ground state.", "The magnetic order is undecided, since the lowest states are too close to rank with confidence.", "The gap depends on the order: in r²SCAN+U and on the same k-points, another state, with a net moment of 1.0 μB per formula unit, has a gap that is 0.07 eV narrower."]}, "run_times": {"this_property": ["HSE06 single point with band energies (34 atoms, 3×3×3 k-mesh, bands at 8 k-points, spin-polarised): 1.9 min on 16 vCPUs (AMD EPYC)."]}}